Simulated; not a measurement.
{"formula": "Cr2O3", "space_group": "R-3c", "property": "the optical frequencies, with the atoms that move in each", "method": {"name": "lattice dynamics at Γ, starting from the crystal as relaxed in rVV10", "program": "VASP 6.6.1", "run_in": "rVV10", "as_run": ["VASP calculated the vibrations at Γ from displacements in rVV10, for the relaxed crystal, in its magnetic order."], "in_general": "The harmonic frequencies at the zone centre of the primitive cell are calculated in the ground state's own method and magnetic order, for a metal or an insulator. They leave out the longitudinal shift, anharmonicity and the rest of the zone, so they can't show that a crystal is stable. Against 15 or more crystals' measurements, r²SCAN's and HSE06's highest frequency was typically 2 or 3% off, more if soft. Our DFT code gives the force constants, or VASP the forces on displaced atoms, from which our own scripts take them. The scripts impose the crystal's symmetry and the acoustic sum rule, and find the modes."}, "notes": ["VASP calculated the vibrations at Γ from displacements in rVV10, for the relaxed crystal, in its magnetic order."], "values": {"lowest_optical_vibration_at_Γ_in_cm⁻¹": 246, "highest_vibration_at_Γ_without_the_longitudinal_shift_in_cm⁻¹": 623}, "structure": {"cell": {"a": 4.968, "c": 13.851}, "sites": [["Cr", "12c", 0, 0, 0.154], ["O", "18e", 0.3115, 0, 0.25]], "relaxed_in": "rVV10", "starting_structure": "a measured one from the Crystallography Open Database"}, "notes_on_the_results": {"notes": ["Optical vibrations at Γ in cm⁻¹, each with the element that has the largest share of its kinetic energy: 246 (97% Cr), 249 (91% Cr), 251 (×2, 88% Cr), 289 (×2, 96% Cr), 317 (×2, 56% Cr), 363 (×2, 51% O), 376 (82% O), 389 (99% Cr), 415 (×2, 95% O), 440 (97% O), 479 (×2, 100% O), 489 (×2, 80% O), 496 (91% O), 505 (86% O), 562 (99% O), 576 (×2, 93% O), 592 (×2, 90% O), 623 (99% O). In a polar crystal these are the transverse frequencies.", "Each element's frequency in cm⁻¹, if one of its atoms moved in every primitive cell, all in step, with the other atoms held, as a root mean square over sites and directions: Cr 304 and O 478. The root mean square of all the frequencies at Γ, with the three acoustic ones as zero, is 417 cm⁻¹."]}, "run_times": {"this_calculation": ["VASP, rVV10 forces in one displaced cell for Γ phonons, 5 runs (10 atoms, 196 k-points, spin-polarised): 4.8 to 6.3 min each on 16 vCPUs, summing to 29 min."]}}